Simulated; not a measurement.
{"formula": "Si", "space_group": "Fd-3m", "property": "the elastic constants, and the bulk, shear and Young's moduli", "method": {"name": "small strains, starting from the crystal as relaxed in r²SCAN+D3", "program": "our DFT code", "run_in": "r²SCAN+D3", "as_run": ["Our DFT code strained the relaxed crystal, in r²SCAN+D3."], "in_general": "The cell is strained slightly along each independent direction, its atoms are relaxed, and the elastic constants are read from the stresses, in the ground state's own method and magnetic order. The moduli are Hill's means for a dense polycrystal at 0 K. They say how a perfect crystal gives at first, and nothing of when it yields or breaks. Our DFT code, VASP or ABINIT gives the forces and stresses, and our own scripts fit the constants to them. Outside our DFT code they also relax the atoms, and they correct VASP's stress for its cutoff."}, "notes": ["Our DFT code strained the relaxed crystal, in r²SCAN+D3."], "values": {"bulk_modulus_in_GPa": 98, "shear_modulus_in_GPa": 69, "Young's_modulus_in_GPa": 168}, "structure": {"origin_choice": 2, "cell": {"a": 5.424}, "sites": [["Si", "8a", 0.125, 0.125, 0.125]], "relaxed_in": "r²SCAN+D3", "starting_structure": "a measured one from the Crystallography Open Database"}, "notes_on_the_results": {"notes": ["Elastic constants in GPa (atoms relaxed under strains of about 1%): C₁₁ = 169, C₁₂ = 62.3, C₄₄ = 82.2.", "A polycrystal, by Hill's mean: bulk modulus 97.8 GPa, shear modulus 69.0 GPa, Young's modulus 168 GPa, Poisson's ratio 0.21."]}, "run_times": {"this_calculation": ["Our DFT code, r²SCAN+D3 relaxation in a fixed cell for the elastic constants, 2 runs (2 atoms, 11×11×11 k-mesh, 3 steps): 5 s each on 4 vCPUs (Intel Xeon)."]}}